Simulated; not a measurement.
{"formula": "Li4Ba3Si2N6", "space_group": "C2/m", "property": "effective masses", "method": {"name": "r²SCAN without spin–orbit coupling or phonons, as the bare bands' conductivity masses, averaged over each edge's carriers at 300 K", "program": "The DFT code and BoltzTraP2 26.3.1", "known_error": "In our tests against HSE06 with spin–orbit coupling, r²SCAN's mean masses were 8% off for the electrons of 12 semiconductors and 13% off for the holes of nine, which were mostly too light."}, "notes": ["A carrier's mass is the harmonic mean over directions.", "The distance to the next band is the least at one k-point, among the states within 0.1 eV of the edge.", "Coordinates of k are in the reciprocal axes of the conventional cell.", "The remaining notes are on the crystal's structure and ground state.", "The gap in r²SCAN is typically 20 to 30% too narrow, by our tests."], "values": {"electron_mass_mₑ": 0.8, "electron_masses_by_direction_mₑ": {"along b": 0.36, "at 5° from a": 1.1, "at 5° from the normal to the ab plane": 11}, "electron_density_of_states_mass_mₑ": 2.1, "effective_density_of_conduction_states_at_300_K_per_cm3": 7.7e+19, "conduction_bottom_at": "zone-boundary point k = (0, 1, 0)", "distance_to_the_next_conduction_band_eV": 0.71, "hole_mass_mₑ": 1.4, "hole_masses_by_direction_mₑ": {"at 9° from [101]": 0.93, "along b": 1.2, "at 11° from [10−1]": 5.1}, "hole_density_of_states_mass_mₑ": 2.7, "effective_density_of_valence_states_at_300_K_per_cm3": 1.1e+20, "valence_top_at": "near k = (0.24, 1, −0.33)", "distance_to_the_next_valence_band_eV": 0.01}, "structure": {"cell": {"a": 6.55, "b": 9.589, "c": 6.404, "beta": 90.83}, "sites": [["Li", "8j", 0.139, 0.3253, 0.1169], ["Ba", "2a", 0, 0, 0], ["Ba", "4h", 0, 0.191, 0.5], ["Si", "4i", 0.3993, 0, 0.324], ["N", "4i", 0.3325, 0, 0.6098], ["N", "8j", 0.182, 0.349, 0.8029]], "relaxed_in": "r²SCAN", "starting_structure": "a calculated one from the Open Quantum Materials Database"}, "ground_state": {"method": "r²SCAN", "program": "dft", "energy_above_hull_meV_per_atom": 20, "magnetic_order": "none"}, "run_times": {"this_property": ["r²SCAN single point with band energies, 5 runs (15 atoms, 48 k-points): from 7 s (bands at 292 k-points) to 13 s (bands at 320 k-points) on 16 vCPUs (Intel Xeon), summing to 54 s.", "r²SCAN single point with band energies (15 atoms, 48 k-points, bands at 2 k-points): 10 s on 4 vCPUs (Intel Xeon).", "BoltzTraP2, band interpolation and Boltzmann transport (15 atoms, 4 bands, 606 irreducible k-points): 10 s on 4 vCPUs (AMD EPYC).", "Together these used 16 vCPU-minutes."]}}